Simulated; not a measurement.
{"formula": "Mg3Rh", "space_group": "P6_3/mmc", "property": "relaxed structure and formation energy", "method": {"name": "r²SCAN", "program": "dft", "known_error": "On alloys and other crystals with few anions or none in our tests, it missed measured formation enthalpies by 0.05 eV per atom and volumes by 1.5% on average. Its competing phases and elements may have used any of our builds. Put on one zero, their energies agreed within 0.13 meV per atom in nine of ten, but about one magnetic run in fifty ended in another state."}, "notes": ["A learned potential took the relaxation's first steps, and DFT finished it. No distortion of lower symmetry was looked for, except any that an order of spins or orbitals brings, so the crystal may be unstable against one.", "The hull is built from a list of measured and predicted phases of these elements, in the same method. Most of those were relaxed by a learned potential and then loosely by DFT, which in a few left the potential's cell as it was.", "In our tests the cohesive energies of 22 transition metals missed by 0.4 eV per atom on average, and a compound carries its elements' errors in proportion.", "The states at the Fermi level are averaged over about 0.1 eV.", "A label such as Mg1 counts that element's sites, in the structure's order.", "The formation energy is relative to hcp Mg and fcc Rh."], "structure": {"cell": {"a": 4.58, "c": 8.193}, "sites": [["Mg", "2b", 0, 0, 0.25], ["Mg", "4f", "1/3", "2/3", 0.5769], ["Rh", "2c", "1/3", "2/3", 0.25]], "relaxed_in": "r²SCAN", "before_relaxation": {"source": "a calculated one from the Alexandria database", "space_group": "P6_3/mmc", "cell": {"a": 4.609, "c": 8.237}, "sites": [["Mg", "2b", 0, 0, 0.25], ["Mg", "4f", "1/3", "2/3", 0.5773], ["Rh", "2c", "1/3", "2/3", 0.25]]}}, "values": {"formation_energy_eV_per_atom": -0.32, "energy_above_hull_meV_per_atom": 23, "cohesive_energy_eV_per_atom": 2.96, "band_gap_eV": 0.0, "states_at_fermi_level_per_eV_per_atom": 0.37, "unenhanced_sommerfeld_coefficient_mJ_per_K2_per_mol_of_atoms": 0.87, "density_g_per_cm3": 3.92, "volume_Å3_per_atom": 18.61, "magnetic_order": "none", "dimensions_of_bonding": 3, "is_polar": false, "nearest_neighbours_Å": {"Mg–Rh": 2.64}, "neighbours": {"Mg1": "3 Rh at 2.64 Å and 6 Mg at 3.00 Å", "Mg2": "4 Rh (1 at 2.68 and 3 at 3.00 Å) and 7 Mg (1 at 2.84, 3 at 2.93 and 3 at 3.00 Å)", "Rh": "11 Mg (3 at 2.64, 2 at 2.68 and 6 at 3.00 Å)"}, "lowest_mixture_of_other_formulas": [{"formula": "Mg2Rh", "space_group": "I4/mmm", "share_of_atoms": 0.575, "formation_energy_eV_per_atom": -0.429, "structure_is_from": "the Materials Project"}, {"formula": "Mg44Rh7", "space_group": "F-43m", "share_of_atoms": 0.425, "formation_energy_eV_per_atom": -0.228, "structure_is_from": "the Materials Project"}], "energy_above_that_mixture_meV_per_atom": 23}, "measured": ["Measured on Mg3Rh (P63cm): volume 18.62 Å³/atom (diffraction)."], "notes_on_the_results": {"notes": ["Another structure of this formula, a measured one (COD 7222583) in space group P6_3cm, lies 17 meV per atom below the crystal. That structure has a formation energy of −0.337 eV per atom and 18.4 Å³ per atom, and is listed with 24 atoms in its primitive cell. On its own mesh of k-points, that structure's gap is zero in r²SCAN.", "The relaxed crystal is itself among the listed phases, one built by analogy with a form of Mg₃Ir.", "No moments survive from a start with parallel spins."]}, "run_times": {"relaxation_and_ground_state": ["The learned potential PET-MAD, first guess at the structure, which DFT may not use (8 atoms): 11 s on 4 vCPUs (AMD EPYC).", "r²SCAN single point, 4 runs (8 atoms): from 9 s (320 k-points, light settings) to 15 s (320 k-points, spin-polarised, light settings) on 4 vCPUs (Intel Xeon), summing to 52 s.", "r²SCAN relaxation (8 atoms, 320 k-points, 4 steps): 16 s on 4 vCPUs (Intel Xeon).", "r²SCAN relaxation (8 atoms, 726 k-points, 5 steps): 5 s on 16 vCPUs (AMD EPYC).", "r²SCAN single point with band energies (8 atoms, 405 k-points, bands at 128 k-points): 31 s on 4 vCPUs (Intel Xeon).", "Together these used 8.7 vCPU-minutes."]}}